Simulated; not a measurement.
{"formula": "Co5RuGa6", "space_group": "Cmmm", "property": "plasma frequency and Fermi velocity", "method": {"name": "r²SCAN", "program": "The DFT code and BoltzTraP2 26.3.1", "known_error": "In our tests on 28 metals, its plasma frequencies missed the measured ones by 13% in the median and were mostly too high, most of all in the magnets Fe and FeSn, at 1.7 and 2.6 times the measured."}, "notes": ["BoltzTraP2 interpolated the bands from 4072 irreducible k-points. The sums over the Fermi surface are at 300 K, without spin–orbit coupling. The plasma frequency is Drude's, unscreened. All electrons are taken to have one mean free path λ, which isn't calculated. Correlations that make electrons heavier are left out.", "These are the figures of the magnetic order that is given, and can change much with that order.", "The remaining notes are on the crystal's structure and ground state.", "r²SCAN puts the magnetic metals Cr, Fe and Co too low in energy beside many of their compounds, so one that has been made can seem unstable, most of all where that element is among its competing phases.", "r²SCAN can give a metal moments that are too large, or that the real one lacks, and can choose the wrong order."], "caution": "The crystal's structure or ground state is in some doubt; see the notes after the results.", "structure": {"cell": {"a": 4.06, "b": 12.191, "c": 5.794}, "sites": [["Co", "2a", 0, 0, 0], ["Co", "4i", 0, 0.3326, 0], ["Co", "4j", 0, 0.3312, 0.5], ["Ru", "2d", 0, 0, 0.5], ["Ga", "4l", 0, 0.5, 0.2424], ["Ga", "8n", 0, 0.1691, 0.2477]], "relaxed_in": "r²SCAN", "starting_structure": "a calculated one from the Alexandria database"}, "values": {"plasma_frequency_eV": 3.29, "rms_fermi_velocity_1e5_m_per_s": 4.94, "resistivity_times_mean_free_path_1e-16_ohm_m2": 24.8, "lowest_plasma_frequency_eV": 3.14, "highest_plasma_frequency_eV": 3.54, "resistivity_times_mean_free_path_along_best_axis_1e-16_ohm_m2": 22.0, "resistivity_times_mean_free_path_along_worst_axis_1e-16_ohm_m2": 27.0}, "ground_state": {"method": "r²SCAN", "program": "dft", "energy_above_hull_meV_per_atom": 24, "magnetic_order": "antiferromagnetic"}, "notes_on_the_results": {"notes": ["The plasma frequency is 3.54 eV along a, 3.17 along b and 3.14 along c, with a root mean square of 3.29. On their own k-mesh, these sums have 0.20 states per eV and atom at the Fermi level.", "The resistivity times λ is 22.0 × 10⁻¹⁶ Ω m² along a, 25.9 along c and 27.0 along b, with a harmonic mean of 24.8.", "The remaining notes are on the crystal's structure and ground state.", "In its magnetic order, a distortion strains the crystal by up to 0.4%, which is averaged out in the structure that is given."]}, "run_times": {"this_property": ["r²SCAN single point with band energies, 25 runs (24 atoms, 288 k-points, spin-polarised): from 85 s (bands at 84 k-points) to 3.2 min (bands at 320 k-points) on 16 vCPUs (AMD EPYC), summing to 63 min.", "BoltzTraP2, band interpolation and Boltzmann transport, 4 runs (24 atoms): from 6 s (14 bands, 84 irreducible k-points) to 15 s (16 bands, 1,504 irreducible k-points) on 4 vCPUs (AMD EPYC), summing to 36 s.", "BoltzTraP2, band interpolation and Boltzmann transport (24 atoms, 16 bands, 4,072 irreducible k-points): 42 s on 32 vCPUs (Intel Xeon).", "Together these used 17 vCPU-hours."]}}